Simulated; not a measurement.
{"formula": "KAuSe", "space_group": "Cmcm", "property": "point defect", "of": {"defect": "interstitial Au"}, "method": {"name": "r²SCAN+rVV10 supercell at one k-point, searched from several starting structures in PBEsol, corrected for its size, and set against HSE06's band edges", "program": "VASP 6.6.1, with our DFT code for the band edges and the permittivity, and pydefect 0.10.1 for the correction"}, "notes": ["Charges from +3 to −1 were calculated, in a supercell of 48 atoms whose images lie 12.3 Å apart. There, at one mean-value k-point, away from Γ, VASP relaxed nine defect structures with PBEsol, and then, with r²SCAN+rVV10, the best at each charge that the defect held. A relaxation stops, often at its first step in the second functional, once it is predicted to gain under 4 meV more in the first or 8 meV in the second, and that gain is counted. One that runs out of steps may have up to 50 meV left. The size correction (after Kumagai and Oba) uses a static permittivity of 5.5 to 10.7 by axis.", "Each charge's spin was chosen at a k-point that splits degenerate levels, and in PBEsol unless another came close there, so a higher one may be the true one. Only its likeliest places were calculated, so a lower one may have been missed. Only the nearest neighbours are listed, so longer bonds may be left out.", "The remaining notes are on the crystal's structure and ground state.", "The gap in r²SCAN+rVV10 is typically 20 to 30% too narrow, by our tests.", "With spin–orbit coupling a gap in r²SCAN+rVV10 is usually too narrow, so it needn't be nearer the real one than the gap without."], "caution": "Some of these results are doubtful; see the notes after them.", "values": {"stable_charges": null, "transition_levels": null, "formation_energy_with_fermi_level_at_valence_band_top_eV": null, "formation_energy_with_fermi_level_in_mid_gap_eV": null}, "structure": {"cell": {"a": 6.413, "b": 8.099, "c": 6.593}, "sites": [["K", "4c", 0, 0.3641, 0.25], ["Au", "4a", 0, 0, 0], ["Se", "4c", 0, 0.7785, 0.25]], "relaxed_in": "r²SCAN+rVV10", "starting_structure": "a measured one from the Crystallography Open Database"}, "ground_state": {"method": "r²SCAN+rVV10", "program": "our DFT code", "energy_above_hull_meV_per_atom": 0, "magnetic_order": "none"}, "notes_on_the_results": {"notes": ["The band edges are HSE06's, by our DFT code, 2.7 eV apart. Aligned by the mean electrostatic potential, HSE06's valence-band top lies 0.38 eV below r²SCAN+rVV10's, and its conduction-band bottom 0.18 eV above r²SCAN+rVV10's, whose gap is 2.18 eV with the supercell's settings. These values leave out spin–orbit coupling, which narrows the ground state's gap by 0.12 eV. Unless it is said below, a deep level stays put while those edges move, so its depth changes by that edge's shift.", "The defect's levels aren't settled, since at a charge of +3 and −1 the whole cell rearranged. Started from the same rearrangement, the perfect supercell gains nothing that matters in PBEsol, so the rearrangement is the defect's own, and reaches too far for this cell.", "The study goes on without counting those runs of the defect, so none of the numbers below is settled. That leaves no calculated state at a charge of +3 and −1, though one there may be stable. It may lie far lower, so any formation energy below may be far too high, and any charge beyond those that were calculated is a guess. As the Fermi level rises through the gap, the defect's charge goes from +1 to 0. (+1/0) lies 1.62 eV above the valence-band top and 1.12 eV below the conduction-band bottom.", "At a charge of +1, it has 2 Se at 2.41 to 2.56 Å and 2 Au at 2.83 Å, and one K atom has moved 0.9 Å away from it. At a charge of 0, with one unpaired electron and 65% of the atoms' spin on three Au and one Se, it has 1 Se at 2.47 Å, 2 Au at 2.76 Å and 1 K at 2.98 Å, and one Se atom has moved 0.9 Å away from it.", "Formation energy, not settled: 1.88 eV with the Fermi level in mid-gap (0.51 eV at the valence-band top and 2.13 eV at the conduction-band bottom), under the conditions of growth that favour the defect most, with a chemical potential, counted from the element at 0 K, of 0.00 eV for Au, in equilibrium with elemental Au. Under the conditions that favour it least, it costs 0.17 eV more.", "At a charge of 0 the defect can capture a hole from the valence-band top, which frees 1.62 eV. Its luminescence isn't settled, since its levels aren't, so these numbers are only for information. The atoms then move, by 16.9 amu^½ Å in mass-weighted distance, and give 0.59 eV to phonons, so the emission peaks at 1.03 eV. Of that relaxation, 0.12 eV is the correction for the cell's size, mostly for the ions' polarisation beyond it. The motion and its forces are only those within the cell. By the forces that set off that motion, the phonons' mean energy is 12 meV, and so the Huang–Rhys factor is 49. That makes the band 0.20 eV wide at half its height in the cold, and 0.41 eV at 300 K. The two states' parabolas cross 0.46 eV up, which is the classical barrier to capture without light. Any error in HSE06's gap passes into these energies.", "At a charge of +3, +1 and −1 at least one starting structure didn't settle, or rearranged the whole cell, and is left out. Where Au has a partly filled d or f shell, its levels are less sure, since r²SCAN misplaces such a shell.", "These further numbers aren't settled. A state at a charge of −1 isn't counted, since the whole cell rearranged. If it is counted, then by r²SCAN+rVV10's own states, at +1, 0 and −1, (0/−1) lies 0.85 eV below the conduction-band bottom."], "on_the_method": {"known_error": "This sort of defect wasn't checked systematically, but donors' levels deeper than 0.1 eV were 0.4 eV from measured ones on average, and anion vacancies' 0.6 eV; formation energies were 0.5 eV off for Schottky and Frenkel pairs, nearly all in halides, and a like calculation of neutral oxygen vacancies was 0.8 eV off."}}, "run_times": {"this_property": ["Our DFT code, r²SCAN single point, 2 runs (6 atoms): 7 s (60 k-points) and 9 s (216 k-points) on 4 vCPUs (AMD EPYC).", "Our DFT code, r²SCAN single point with band energies, 3 runs (6 atoms, 60 k-points): from 7 s (bands at 16 k-points) to 11 s (bands at 76 k-points) on 4 vCPUs (AMD EPYC), summing to 26 s.", "Our DFT code, HSE06 single point with band energies (6 atoms, 64 k-points, bands at 3 k-points): 45 s on 16 vCPUs (AMD EPYC).", "Our DFT code, r²SCAN single point with band energies (6 atoms, 180 k-points, bands at 4 k-points): 11 s on 4 vCPUs (AMD EPYC).", "Our DFT code, r²SCAN DFPT Γ-point phonons, permittivity and Born charges with their ground state (6 atoms, 108 k-points, further k-points of its own for the field's response): 31 s on 16 vCPUs (AMD EPYC).", "pydefect, finite-size charge corrections, 12 runs: 2 to 4 s each on 4 vCPUs, summing to 27 s.", "Its runs, timed or not, include those on the perfect crystal, and any on an element, but not those behind its hull of competing phases."]}}